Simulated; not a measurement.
{"what": "The passage of one Cs atom through monolayer 1H-MoS₂ with one Mo vacancy.", "series": ["Metals through monolayer 1H-MoS₂ with one Mo vacancy (the metal changes)", "Cs through openings in monolayer 1H-MoS₂ (the opening changes)", "Cs through sheets with one metal vacancy (the sheet changes)"], "method": "Plane-wave PAW DFT in our DFT code, with a smooth cutoff about 450 eV, Gaussian smearing of 0.01 eV, a dipole correction and a search for lower electronic states at each minimum and top. Structures, and every value that names no other method, are from r²SCAN+rVV10 on Γ alone, at its own lattice constant. The values of HSE06+rVV10, rev-vdW-DF2, RPBE are single points at those structures, and not their own minima or saddles. HSE06's rVV10 has our DFT code's own fitted damping. RPBE has no dispersion. Each value under energies includes the change that r²SCAN+rVV10 gave on a Γ-centred 3×3 k-mesh. The periodic cell is neutral, with one guest, and the sheet free-standing, with no substrate, metal film or field. Energies are static, with no zero-point or thermal terms, and with collinear spin and no spin–orbit coupling.", "search": "The learned potential PET-MAD-S 1.6 proposed the structures: it dropped the atom on up to ten spots of each face (or of one, where they're alike) and put it at 16 random places in the sheet, all within 2.4 Å of the defect's middle, and relaxed 6 ways through, of which 1 had its minima relaxed in DFT. The minima and tops given here were then relaxed in r²SCAN+rVV10, with every atom free and the cell fixed, the tops by a climbing elastic band. The atom was also dropped into the widest channel in r²SCAN+rVV10 itself. The path is the lowest over all those hops, which may be joined through copies by symmetry. Hops that looked far lower than the highest weren't climbed. No path was tried on which the atom stays behind in place of one of the sheet's, so a lower route may exist.", "lab_check": "The barriers are unchecked, as we found no measured one for a metal's passage through a known opening. Against related measurements, mostly on supported sheets or bulk crystals, r²SCAN+rVV10 missed two of our marks. Taking a top under the free atom's energy plus 0.3 eV as passable, it gave 4 of 5 reported outcomes (3 of them inferred with DFT's help), but not the only one that was blocked, Au at bilayer silica. For K on graphene it gave a binding 46% (0.46 eV) stronger, and a height just over 7% lower, than those on graphite, against marks of 25% and 7%. It met our marks on 6 bond lengths in graphene's holes (1.2% off on average; 4 are EXAFS fits of N-doped carbon powders) and on adatoms' sites and magnetism (5 of 6 right, but not Co's site).", "known_errors": "The search can miss a lower path or minimum. A second one, with other random starts and twice the effort, moved 5 of 58 random cases' barriers by over 0.1 eV: one down by 0.4 eV (53%), and four up by 8 to 14%. Another learned potential led DFT to a barrier over 0.1 eV lower in 2 of 27 (by 4 to 5%), and to such a deeper minimum in 1 of 28 (by 7% of its binding). Cells about twice as large moved 10 barriers by 0.05 eV on average (1.5% of their mean, but 45% of the smallest), and their binding energies by up to 7%, though the cases that depend most on the k-mesh weren't among them. In 4 cases VASP, on the same structures, differed by up to 0.02 eV in the barrier (at most 8%) and up to 0.13 eV in the binding energy (29% of that one).", "definitions": "A minimum counts if the guest has pulled none of the sheet's atoms from its place and lies within 3.2 Å of the defect's axis, or else only where no other was found. A landing is the lowest such one that an atom dropped from that side relaxed into, which can lie within the sheet, or at which the proposed paths stopped at over 2.1 Å from the middle on that side, if the way from there has the same top. A barrier is the path's top over that landing, so it leaves out the energy to get away again afterwards. The binding energy is the free atom's and the empty sheet's, less that of the deepest minimum that counts, which needn't lie on the path. A height is over the sheet's middle plane, as that lies about the atom. The solid metal is bcc Cs.", "empty_sheet": {"cell": "Mo26S54", "unstrained_lattice_constant_A": 3.172, "faces_are_alike": true, "widest_straight_channel_radius_to_the_nuclei_A": 1.92, "cell_moment_muB": {"r²SCAN+rVV10": 0.0, "HSE06+rVV10": 0.0, "rev-vdW-DF2": 0.0, "RPBE": 0.0}, "highest_filled_and_lowest_empty_level_from_the_upper_vacuum_eV": {"r²SCAN+rVV10": [-5.96, -5.46], "HSE06+rVV10": [-6.27, -5.38]}, "about": "This is the lowest form that was found from starts near the plain cut. One whose atoms have hopped to other sites could be lower.", "largest_move_as_the_opening_relaxed_A": 0.09}, "free_atom_moment_muB": {"r²SCAN+rVV10": 1.0, "HSE06+rVV10": 1.0, "rev-vdW-DF2": 1.0, "RPBE": 1.0}, "energies": {"barrier_from_above_eV": {"r²SCAN+rVV10": 5.74, "HSE06+rVV10": 5.02, "rev-vdW-DF2": 5.42, "RPBE": 6.06}, "binding_energy_eV": {"r²SCAN+rVV10": 3.78, "HSE06+rVV10": 3.91, "rev-vdW-DF2": 3.38, "RPBE": 2.96}, "top_over_the_free_atom_eV": {"r²SCAN+rVV10": 1.96, "HSE06+rVV10": 1.11, "rev-vdW-DF2": 2.03, "RPBE": 3.1}, "deepest_minimum_over_the_solid_metal_eV": {"r²SCAN+rVV10": -3.0}, "top_over_the_solid_metal_eV": {"r²SCAN+rVV10": 2.74}, "deepest_minimum_over_an_adatom_on_the_perfect_sheet_eV": {"r²SCAN+rVV10": -1.6, "HSE06+rVV10": -1.73, "rev-vdW-DF2": -1.54, "RPBE": -1.57}, "top_over_an_adatom_on_the_perfect_sheet_eV": {"r²SCAN+rVV10": 4.14, "HSE06+rVV10": 3.29, "rev-vdW-DF2": 3.88, "RPBE": 4.49}}, "agreement": {"barrier_from_above": "The 4 functionals span 1.04 eV (18% of r²SCAN+rVV10's value), and agree on the sign.", "binding_energy": "The 4 functionals span 0.95 eV (25% of r²SCAN+rVV10's value), and agree on the sign.", "top_over_the_free_atom": "The 4 functionals span 1.99 eV (102% of r²SCAN+rVV10's value), and agree on the sign."}, "rates": {"about": "log₁₀ of the passages a second of an atom at the upper landing, by Arrhenius's law with an assumed, and not calculated, attempt frequency of 10¹³ per second. It leaves out getting away on the far side, and the atom's leaving by easier ways.", "at_100_C": {"r²SCAN+rVV10": -64.5, "HSE06+rVV10": -54.8, "rev-vdW-DF2": -60.2, "RPBE": -68.8, "spread_in_decades": 14.0}, "at_400_C": {"r²SCAN+rVV10": -30.0, "HSE06+rVV10": -24.6, "rev-vdW-DF2": -27.6, "RPBE": -32.4, "spread_in_decades": 7.8}}, "landing_from_above": {"height_A": 4.3, "nearest_neighbours_A": {"S": [3.36, 3.36, 3.37]}, "guest_hirshfeld_moment_muB": 0.0, "guest_bader_charge_e": 0.9, "largest_move_of_a_sheet_atom_A": 0.1, "cell_moment_muB": {"r²SCAN+rVV10": 1.0, "HSE06+rVV10": 1.0, "rev-vdW-DF2": 1.0, "RPBE": 1.0}, "highest_filled_and_lowest_empty_level_from_the_upper_vacuum_eV": {"r²SCAN+rVV10": [-4.52, -4.22], "HSE06+rVV10": [-4.81, -4.12]}}, "top_of_the_path": {"height_A": -0.0, "nearest_neighbours_A": {"S": [2.92, 2.92, 2.92, 2.92, 2.94, 2.94], "Mo": [3.26, 3.26, 3.35, 3.35, 3.49, 3.49]}, "guest_hirshfeld_moment_muB": 0.04, "guest_bader_charge_e": 0.64, "largest_move_of_a_sheet_atom_A": 0.6, "cell_moment_muB": {"r²SCAN+rVV10": 1.0, "HSE06+rVV10": 1.0, "rev-vdW-DF2": 1.0, "RPBE": 1.0}, "highest_filled_and_lowest_empty_level_from_the_upper_vacuum_eV": {"r²SCAN+rVV10": [-5.76, -5.46], "HSE06+rVV10": [-6.04, -5.35]}, "energy_of_bending_the_sheet_alone_eV": 2.51}, "path": {"about": "From above to below, in r²SCAN+rVV10, without the finer mesh. Energies count from the landing from above, and the images' include the smearing's entropy.", "steps": [{"minimum_eV": 0.0, "height_A": 4.3, "nearest_neighbours_A": {"S": [3.36, 3.36, 3.37]}}, {"hop": "climbed", "top_eV": 5.77, "images_height_A": [4.3, 3.55, 2.12, 0.95, -0.0, -0.97, -2.11, -3.19, -4.3], "images_eV": [0.0, 1.03, 4.33, 5.18, 5.77, 5.16, 4.35, 1.84, 0.0], "images_cell_moment_muB": [1.0, 1.0, 1.0, 1.0, 1.0, 1.0, 1.0, 1.0, 1.0]}, {"minimum_eV": 0.0, "height_A": -4.3, "nearest_neighbours_A": {"S": [3.36, 3.36, 3.37]}}], "crosses_this_far_from_the_axis_A": 0.1}, "structures": {"about": "Cartesian positions in Å, from r²SCAN+rVV10, of the guest and of 24 of the sheet's atoms about its way.", "cell": [[14.276, 8.242, 0.0], [-14.276, 8.242, 0.0], [0.0, 0.0, 17.0]], "empty": ["Mo 3.17 -0.05 0.00", "S 4.79 -0.93 1.55", "S 4.79 -0.93 -1.55", "S -3.13 1.81 1.54", "S -3.13 1.81 -1.54", "S 1.66 -0.96 1.57", "S 1.66 -0.96 -1.57", "Mo -1.54 2.77 0.00", "S 0.00 1.92 1.57", "S 0.00 1.92 -1.57", "Mo 1.54 2.77 0.00", "S 3.13 1.81 1.55", "S 3.13 1.81 -1.55", "S 1.59 4.61 1.55", "S 1.59 4.61 -1.55", "Mo -1.63 -2.72 0.00", "S 0.00 -3.61 1.55", "S 0.00 -3.61 -1.55", "Mo 1.63 -2.72 0.00", "S 3.20 -3.68 1.55", "S 3.20 -3.68 -1.55", "Mo -3.17 -0.05 0.00", "S -1.66 -0.96 1.57", "S -1.66 -0.96 -1.57"], "landing_from_above": ["Cs 0.05 -0.03 4.32", "Mo 3.20 -0.07 -0.03", "S 4.81 -0.94 1.53", "S 4.82 -0.94 -1.57", "S -3.16 1.83 1.58", "S -3.14 1.81 -1.52", "S 1.70 -0.98 1.54", "S 1.72 -0.99 -1.60", "Mo -1.58 2.77 0.03", "S 0.00 1.95 1.60", "S 0.00 1.87 -1.50", "Mo 1.52 2.79 0.00", "S 3.12 1.79 1.52", "S 3.12 1.80 -1.55", "S 1.59 4.63 1.56", "S 1.58 4.62 -1.55", "Mo -1.65 -2.71 0.01", "S 0.01 -3.60 1.53", "S 0.00 -3.60 -1.55", "Mo 1.66 -2.74 -0.02", "S 3.22 -3.69 1.53", "S 3.22 -3.70 -1.57", "Mo -3.19 -0.02 0.04", "S -1.70 -0.98 1.61", "S -1.61 -0.93 -1.49"], "top_of_the_path": ["Cs 0.11 -0.06 0.00", "Mo 3.37 -0.16 0.00", "S 4.96 -1.00 1.56", "S 4.96 -1.00 -1.56", "S -3.11 1.80 1.52", "S -3.11 1.80 -1.52", "S 2.15 -1.24 1.75", "S 2.15 -1.24 -1.75", "Mo -1.60 2.98 0.00", "S -0.03 2.34 1.66", "S -0.03 2.34 -1.66", "Mo 1.54 2.96 0.00", "S 3.06 1.76 1.51", "S 3.06 1.76 -1.51", "S 1.59 4.75 1.57", "S 1.59 4.75 -1.57", "Mo -1.80 -2.81 0.00", "S 0.01 -3.53 1.51", "S 0.01 -3.53 -1.51", "Mo 1.82 -2.83 0.00", "S 3.34 -3.80 1.56", "S 3.34 -3.80 -1.56", "Mo -3.38 -0.10 0.00", "S -2.04 -1.14 1.66", "S -2.04 -1.14 -1.66"]}, "run_times": ["relaxation with r²SCAN+rVV10 in our DFT code (3 atoms): 6 s on 8 vCPUs (AMD EPYC).", "starting structures, relaxed by the learned potential PET-MAD-S 1.6 (80 atoms): 63 s on 4 vCPUs (AMD EPYC).", "r²SCAN+rVV10 relaxations in our DFT code, with searches for lower electronic states, 26 runs (80 to 81 atoms): 99 to 829 s each on 16 vCPUs (AMD EPYC).", "a search for resting places and paths, by the learned potential PET-MAD-S 1.6 (81 atoms): 667 s on 8 vCPUs (Intel Xeon).", "r²SCAN+rVV10 climbing elastic band in our DFT code, with a search for lower electronic states at its top (81 atoms): 901 s on 16 vCPUs (AMD EPYC).", "single points in our DFT code, with searches for lower electronic states, by r²SCAN+rVV10, rev-vdW-DF2, RPBE, 4 runs (1 to 81 atoms): 65 to 681 s each on 16 vCPUs (AMD EPYC).", "HSE06+rVV10 single point in our DFT code, started from r²SCAN+rVV10's, with searches for lower electronic states, 4 runs (1 to 81 atoms): 26 to 50 s each on one H200.", "single points in our DFT code, with searches for lower electronic states, by r²SCAN+rVV10 (80 atoms): 107 s on 16 vCPUs (AMD EPYC).", "r²SCAN+rVV10 relaxation of the solid metal in our DFT code (1 atoms): 25 s on 8 vCPUs (Intel Xeon)."]}